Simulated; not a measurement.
{"formula": "Rb3YSb2Se6", "space_group": "C2/m", "property": "Bader charges", "method": {"name": "r²SCAN+rVV10, with Bader's analysis of the density", "program": "our DFT code", "known_error": "In our tests on over 100 crystals, our DFT code's and VASP's mean charges of an element differed by 0.01 e in the median, and by about 0.3 e at most, in perchlorates, where our DFT code's match a calculation with all the electrons."}, "notes": ["A Bader charge is not an oxidation state: in a salt it's usually smaller, and in an alloy it also counts how the atoms share the space.", "Our own script averages the atoms' charges, and gives any maximum of the density on a bond between two like atoms of a non-metal or metalloid to those atoms.", "The values leave out spin–orbit coupling.", "The remaining notes are on the crystal's structure and ground state.", "The gap in r²SCAN+rVV10 is typically 20 to 30% too narrow, by our tests."], "values": {"mean_charges_e": {"Rb": 0.78, "Y": 1.96, "Sb": 1.09, "Se": -1.08}, "mean_basin_volumes_Å3": {"Rb": 28.3, "Y": 15.6, "Sb": 22.6, "Se": 36.5}}, "structure": {"cell": {"a": 7.306, "b": 12.653, "c": 8.251, "beta": 107.16}, "sites": [["Rb", "2a", 0, 0, 0], ["Rb", "4g", 0, 0.3319, 0], ["Y", "2d", 0, 0.5, 0.5], ["Sb", "4h", 0, 0.1665, 0.5], ["Se", "4i", 0.2345, 0, 0.6988], ["Se", "8j", 0.232, 0.3341, 0.6983]], "relaxed_in": "r²SCAN+rVV10", "starting_structure": "a calculated one from the Alexandria database"}, "ground_state": {"method": "r²SCAN+rVV10", "program": "our DFT code", "energy_above_hull_meV_per_atom": 27, "magnetic_order": "none"}, "run_times": {"this_property": ["Our DFT code, r²SCAN+rVV10 single point with Bader charges (12 atoms, 5×5×5 k-mesh): 25 s on 16 vCPUs (Intel Xeon)."]}}